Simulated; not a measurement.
{"formula": "Ti(AsO4)F", "space_group": "C2/c", "property": "dielectric response", "method": {"name": "r²SCAN perturbation theory, at 0 K", "program": "dft", "known_error": "In our tests against measurements, in r²SCAN, electronic permittivities under 5, in transition metals' compounds, were typically 10% off (4 crystals), and static ones under 20 were 4% off (85, mostly measured at room temperature)."}, "notes": ["The indices and the reflectance, at normal incidence, hold well below the gap and above the vibrations, and the polarisability is by Clausius and Mossotti's relation. A single permittivity is a mean over directions, and the single index and the reflectance follow from the mean electronic permittivity. The principal indices are listed lowest first, and the birefringence is their spread.", "Tensors have x along a and y in the plane of a and b, and a Born tensor is that of the atom at its site's listed position, with a row for each direction of the field. An element's sites are numbered in the structure's order.", "The listed frequencies are harmonic, at Γ and transverse, with each degenerate set given once. Stability away from Γ wasn't calculated.", "The remaining notes are on the crystal's structure and ground state.", "In a wide-gap oxide of Ti, V, Nb, Ta, Mo or W, the gap in r²SCAN is typically 0 to 15% below the measured edge of absorption, by our tests."], "caution": "Some of these results are doubtful; see the notes after them.", "values": {"static_permittivity": 19.0, "electronic_permittivity": 3.92, "ionic_permittivity": 15.0, "refractive_index": 1.98, "principal_refractive_indices": [1.862, 1.984, 2.085], "birefringence": 0.223, "reflectance_below_the_gap": 0.108, "electronic_polarisability_Å3_per_formula_unit": 10.6, "static_permittivity_tensor": [[21.5, 0, 0], [0, 14.2, 0], [0, 0, 21.1]], "electronic_permittivity_tensor": [[4.13, 0, -0.38], [0, 3.94, 0], [-0.38, 0, 3.68]], "born_charges_e": [{"site": "Ti", "mean": 5.79, "tensor": [[6.35, 0.67, -0.7], [2.05, 5.36, -0.48], [-0.34, 1.72, 5.65]]}, {"site": "As", "mean": 4.86, "tensor": [[5.21, 0, -0.38], [0, 4.92, 0], [-0.83, 0, 4.45]]}, {"site": "O1", "mean": -2.32, "tensor": [[-3.58, -0.53, 1.48], [-1.07, -1.44, 0.56], [1.5, 0.2, -1.93]]}, {"site": "O2", "mean": -2.25, "tensor": [[-1.52, -0.96, -0.39], [-0.81, -3.39, -0.91], [-0.35, -1.39, -1.85]]}, {"site": "F", "mean": -1.51, "tensor": [[-1.37, 0, -1.11], [0, -0.62, 0], [-1.13, 0, -2.54]]}], "infrared_active_frequencies_cm-1": [103, 157, 184, 191, 198, 237, 238, 243, 302, 303, 364, 398, 423, 447, 449, 489, 515, 761, 773, 796, 929], "permittivity_that_each_adds": [1.74, 0.25, 0.57, 0.02, 0.47, 2.57, 1.01, 4.4, 0.33, 0.35, 0.02, 0.45, 0.76, 0.04, 0.61, 0.07, 0.04, 0.34, 0.46, 0.5, 0.03], "other_optical_frequencies_cm-1": [84, 125, 175, 176, 222, 257, 299, 321, 355, 373, 394, 469, 471, 499, 812, 813, 952, 956], "highest_polar_longitudinal_frequency_cm-1": 990}, "structure": {"cell": {"a": 7.58, "b": 7.289, "c": 7.474, "beta": 119.65}, "sites": [["Ti", "4c", 0.25, 0.25, 0], ["As", "4e", 0, 0.1342, 0.25], ["O", "8f", 0.1156, 0.2702, 0.1589], ["O", "8f", 0.1716, -0.0007, 0.9412], ["F", "4e", 0, 0.6797, 0.25]], "relaxed_in": "r²SCAN", "starting_structure": "a guess, made by putting other elements into another crystal's structure, and relaxing or resizing it with learned potentials"}, "ground_state": {"method": "r²SCAN", "program": "dft", "energy_above_hull_meV_per_atom": 0, "magnetic_order": "none"}, "notes_on_the_results": {"notes": ["The k-mesh may be coarse for the vibrations. It wasn't refined further, since a small error in their forces would change the static permittivity by under 4%.", "Of the 15.0 that the ions add to the mean permittivity, 4.40 comes from the vibration at 243 cm⁻¹ (kinetic energy 64% O, 20% Ti and 11% As), 2.57 from that at 237 cm⁻¹ (38% O, 31% Ti and 23% F) and 1.74 from that at 103 cm⁻¹ (74% Ti and 18% As). The polar vibrations' mean frequency, weighted by what each adds and taken over inverse squares, is 204 cm⁻¹.", "The lowest optical vibration's kinetic energy is 59% O, 25% As and 16% F, and the highest one's 100% O.", "The structure's symmetry forbids piezoelectricity."]}, "run_times": {"this_property": ["r²SCAN DFPT Γ-point phonons, permittivity and Born charges with their ground state (14 atoms, 63 k-points, further k-points of its own for the field's response): 28 s on 16 vCPUs (AMD EPYC)."]}}